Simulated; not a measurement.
{"formula": "YbPO4", "space_group": "I4_1/amd", "property": "electronic permittivity and Born charges", "method": {"name": "HSE06 perturbation theory, with the ions held, on the structure from r²SCAN, in its magnetic order and averaged over that order's domains", "program": "dft", "known_error": "In our tests of HSE06 on 15 magnetic insulators, beside four in which it gave no value or didn't finish, the electronic permittivity was typically 6% from the measured one, and no crystal's mean error was much over 10%, except in two compounds of Eu, whose values were 20 and 51% too high."}, "notes": ["The indices and the reflectance, at normal incidence, hold well below the gap and above the vibrations, and the polarisability is by Clausius and Mossotti's relation. A single permittivity is a mean over directions, and the single index and the reflectance follow from the mean electronic permittivity. The principal indices are listed lowest first, and the birefringence is their spread.", "Tensors have x along a and y in the plane of a and b, and a Born tensor is that of the atom at its site's listed position, with a row for each direction of the field.", "The structure's stability wasn't tested in HSE06.", "The values leave out spin–orbit coupling.", "The remaining notes are on the crystal's structure and ground state.", "r²SCAN binds trivalent Yb too weakly, by about 0.6 eV for each Yb atom beyond its usual error, and divalent YbCl₂ by 0.4, in our tests against measurement. It also puts Yb's filled 4f levels too high, which narrows the gap of a compound of divalent Yb or closes it.", "Beside the open 4f shell of trivalent Ce, Eu or Yb, the gap in r²SCAN usually opens at the 4f levels, and was 4 to 8 times too narrow in our tests on five oxides.", "r²SCAN can choose the wrong magnetic order, or give one to a crystal that really has none."], "caution": "Some of these results are doubtful; see the notes after them.", "structure": {"origin_choice": 2, "cell": {"a": 6.826, "c": 5.966}, "sites": [["Yb", "4a", 0, 0.75, 0.125], ["P", "4b", 0, 0.25, 0.375], ["O", "16h", 0, 0.0741, 0.2134]], "relaxed_in": "r²SCAN", "starting_structure": "a measured one from the Crystallography Open Database"}, "values": {"electronic_permittivity": 3.09, "refractive_index": 1.76, "principal_refractive_indices": [1.726, 1.726, 1.816], "birefringence": 0.09, "reflectance_below_the_gap": 0.075, "electronic_polarisability_Å3_per_formula_unit": 6.81, "electronic_permittivity_tensor": [[2.98, 0, 0], [0, 2.98, 0], [0, 0, 3.3]], "born_charges_e": [{"site": "Yb", "mean": 3.93, "tensor": [[3.84, 0, 0], [0, 3.84, 0], [0, 0, 4.12]]}, {"site": "P", "mean": 3.74, "tensor": [[3.4, 0, 0], [0, 3.4, 0], [0, 0, 4.41]]}, {"site": "O", "mean": -1.92, "tensor": [[-1.05, 0, 0], [0, -2.57, -0.52], [0, -0.47, -2.13]]}]}, "measured": ["Measured: refractive index 1.676 (at 589 nm, in the basal plane).", "Measured: refractive index 1.853 (at 589 nm, along c)."], "ground_state": {"method": "r²SCAN", "program": "dft", "energy_above_hull_meV_per_atom": 0, "magnetic_order": "ferromagnetic", "kind_of_order_is_decided_in_this_method": false}, "notes_on_the_results": {"notes": ["Where the gap without exact exchange is narrow or closed, as it is here, HSE06's electronic permittivity can be far off.", "The remaining notes are on the crystal's structure and ground state.", "The magnetic order is undecided, since the lowest states are too close to rank with confidence.", "The gap depends on the order: in r²SCAN and on the same k-points, another state, with opposed spins and no net moment, has a gap that is 0.07 eV wider.", "The bands are those of the cell of 48 atoms that gives the energy. It is made of copies or near copies of a smaller one, of 12 atoms, but a fresh run in that ended 3.5 meV per atom higher, with a gap of 0.78 eV on its own k-mesh. Such a difference can come from another state of the electrons, from a slight distortion that is lost, or from the k-mesh.", "A further start on the same structure and k-points, with the DFT code's light search for a lower state, ended at the same energy. That search tries few states, and is no full test of this one's stability, so there may be a lower one, with other bands.", "No gap with spin–orbit coupling is given, since the r²SCAN runs with it weren't set up from these bands."]}, "run_times": {"this_property": ["HSE06 single point (12 atoms, 4×4×4 k-mesh, spin-polarised): 2.2 min on 16 vCPUs (Intel Xeon).", "HSE06 DFPT permittivity and Born charges with their ground state (12 atoms, 4×4×4 k-mesh, spin-polarised): 14 min on 32 vCPUs (Intel Xeon).", "Together these used 8.2 vCPU-hours."]}}